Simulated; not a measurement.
{"step": "cyclo[C(CH2)CHCCHCH]* → cyclo[C(CH2)CCCHCH]* + H*", "face": "D0₂₃-ZrAl₃(110)", "about": "Part of a network of reactions for the thermal atomic layer deposition of ZrAl3 on itself. The slab was cut from the crystal at rev-vdW-DF2's lattice (a = 4.007, c = 17.296 Å), and is 8.6 Å thick, with its lowest 57% of atoms held and Al outermost. In rev-vdW-DF2 it had the lowest surface energy of 26 endings of 5 low-index faces that aren't polar, each in its smallest cell, at chemical potentials midway between those of the film's equilibria with its two neighbouring solids. In rev-vdW-DF2's tests of this slab with Cl, CO and an adatom, a finer k-mesh than the energies' moved an energy of adsorption by up to 0.03 eV (1.9%), a wider cell (where the site was the same) by 0.01 eV (0.7%), and more held layers by 0.05 eV (3.6%), where the percentages are of those energies' mean size. The film is taken to be this form of the crystal, though it may grow in another, or be amorphous.", "method": "Plane-wave PAW DFT in our DFT code. rev-vdW-DF2 made the structures and vibrations, from starts that learned potentials proposed, and r²SCAN+rVV10, optB88-vdW and RPBE are single points on those structures. optB88-vdW is close kin to rev-vdW-DF2, so their agreement shows little, and RPBE has no dispersion, so it binds large fragments too weakly. A star marks what is adsorbed. Each fragment is alone in its cell on a clean face, where a film that grows is crowded and rough. Energies are electronic, with no zero-point energy unless they say so. The slab is Al66Zr18, with its lowest 48 atoms held, in a cell of 1.47 nm² by 25 Å, with a dipole correction. Its k-mesh is 2×2 shifted for structures and 3×3 shifted for energies, which are extrapolated from a Gaussian smearing of 0.2 eV. Each energy had a search for lower electronic states. rev-vdW-DF2's also tested for a magnet, and the other methods have spin only where it found one. Wavenumbers are with the slab held still, so by the reduced mass the stretch of a bond to one of its atoms is too low, by up to about half where that atom is much the lighter. Reactants and products are each at their lowest found, and apart, from runs that aren't among those timed here. Atoms count as bonded within 1.22 times the sum of their covalent radii plus 0.1 Å, and hollows of different stacking aren't told apart.", "search": "The learned potential PET-MAD began 18 scans and 40 guesses with the bonds half made, and refined the lowest, which it also tried at 24 other places. Another learned potential climbed from 32 copies of the lowest tops. DFT tried 1 of the lowest paths, and a lower one may exist. Moves between sites and conformers are taken to be faster than the step. One calculator jumped between all these structures, which is the likely cause of any warning on its trajectory's energy.", "known_errors": ["Against 15 barriers of small molecules on Ru, Rh, Ir and NiAl, derived from measurements (three are those of functionals that match molecular beams, one of them RPBE), the mean absolute error was 0.41 eV (46% of the mean size) in rev-vdW-DF2, 0.50 (55%) in r²SCAN+rVV10, 0.35 (39%) in optB88-vdW and 0.16 (18%) in RPBE. On average rev-vdW-DF2 put the 7 from the gas 0.56 eV (77%) too low, the 5 splittings on the surface 0.29 eV (31%) too low and the 3 recombinations 0.28 eV (22%) too high. In rev-vdW-DF2, 29 differences between them of over 0.2 eV (0.87 on average) were 58% off, and 86% had the right sign. So rev-vdW-DF2 missed our pass mark (0.2 eV and 25%, with differences under 50% off and 85% right in sign). RPBE met it. Trends between faces are barely tested. No measured case had a halogen, a precursor or a large ligand, or was on Mo or a silicide.", "A random 162 steps were searched again on PET-MAD alone, about three times as hard and from another seed. In rev-vdW-DF2 its top was over 0.1 eV lower (about 14% of a typical barrier) in 24, and that much higher in 11. Only 10 of the lower ones were converged saddles that lead to the products, and those were at most 0.5 eV lower.", "As a test of the program alone, VASP made r²SCAN+rVV10 single points on the same structures for 1099 steps of smaller fragments without spin. Its barriers differed from our DFT code's by a mean 0.004 eV (0.6% of their mean size), and by at most 0.03."], "outcome": "The top is a saddle that was converged on DFT's forces, with a negative curvature along its mode. DFT relaxations from its two sides gave the structures before and after it. Those could stop at 0.05 eV/Å, so either may be a shelf and no true minimum.", "top_above_the_reactants_eV": {"rev-vdW-DF2": 0.82, "r²SCAN+rVV10": 0.88, "optB88-vdW": 0.82, "RPBE": 0.9, "range": "0.08 eV, 9% of their mean size (0.06 eV without RPBE)"}, "reaction_energy_eV": {"rev-vdW-DF2": -0.14, "r²SCAN+rVV10": -0.13, "optB88-vdW": -0.17, "RPBE": -0.08, "range": "0.09 eV, 69% of their mean size (0.04 eV without RPBE)", "signs": "agree"}, "rates": {"about": "By transition-state theory, at kT/h over the highest in free energy of the top and the two sides, with no tunnelling, diffusion or count of equivalent paths. Where two fragments meet, a constant is per site, and is to be multiplied by both coverages. The adsorbate's atoms vibrate harmonically on a rigid slab, with imaginary modes and those under 50 cm⁻¹ raised to that, which understates the entropy of what is loosely bound.", "°C": [200, 300, 400], "forward": {"rev-vdW-DF2_zero_point_change_to_the_top_eV": -0.15, "rev-vdW-DF2_prefactor_over_the_top_at_300_°C_per_s": "5.7e+12", "log10_rate_constant_per_s": {"rev-vdW-DF2": [5.6, 6.9, 7.8], "r²SCAN+rVV10": [4.9, 6.3, 7.4], "optB88-vdW": [5.5, 6.8, 7.8], "RPBE": [4.7, 6.1, 7.2], "range": [0.9, 0.8, 0.6], "range_without_RPBE": [0.7, 0.6, 0.4]}}, "backward": {"rev-vdW-DF2_zero_point_change_to_the_top_eV": -0.03, "rev-vdW-DF2_prefactor_over_the_top_at_300_°C_per_s": "9.2e+12", "log10_rate_constant_per_s": {"rev-vdW-DF2": [3.1, 4.9, 6.1], "r²SCAN+rVV10": [2.5, 4.4, 5.7], "optB88-vdW": [2.7, 4.5, 5.8], "RPBE": [2.7, 4.6, 5.8], "range": [0.6, 0.5, 0.4], "range_without_RPBE": [0.6, 0.5, 0.4]}}}, "in_rev-vdW-DF2": {"apart": {"cyclo[C(CH2)CHCCHCH]*": "C to 1 Al (×2); C to 1 Al and 1 Zr; C to 2 Al and 1 Zr", "cyclo[C(CH2)CCCHCH]*": "C to 1 Al (×3); C to 1 Al and 1 Zr; C to 2 Al and 1 Zr", "H*": "H to 2 Al"}, "along_the_path": {"before": {"eV_against_the_top_on_the_structures_mesh": -0.83, "parting_C5–H6_Å": 1.11, "bonded": "C to 1 Al (×2); C to 1 Zr; C to 2 Al and 1 Zr"}, "top": {"eV_against_the_top_on_the_structures_mesh": 0.0, "parting_C5–H6_Å": 1.73, "bonded": "C to 1 Al (×2); C to 1 Al and 1 Zr; H to 1 Al; C to 2 Al and 1 Zr"}, "after": {"eV_against_the_top_on_the_structures_mesh": -0.95, "parting_C5–H6_Å": 3.1, "bonded": "C to 1 Al (×3); C to 1 Al and 1 Zr; H to 2 Al; C to 2 Al and 1 Zr"}}, "at_the_top": {"bonds_to_the_slab_Å": {"C1–Al(s)": [2.04], "C5–Al(s)": [2.24], "C5–Zr(s)": [2.38], "H6–Al(s)": [1.7], "C7–Al(s)": [1.97, 2.37], "C7–Zr(s)": [2.55], "C8–Al(s)": [2.14]}, "own_bonds_Å": {"C1–C4": 1.47, "C4–C5": 1.47, "C5–C7": 1.46, "C7–C8": 1.49, "C4–C10": 1.4, "C8–C10": 1.43}, "bader_charge_e": -3.04, "bader_charges_e": {"C1": -0.57, "C4": -0.05, "C5": -0.65, "C7": -0.98, "C8": -0.42, "C10": -0.04}, "work_function_eV": {"clean": 4.21, "with_it": 4.22}, "d_band_centre_of_the_bonded_atoms_when_clean_eV": 1.24, "largest_move_of_a_slab_atom_Å": 0.31, "wavenumbers_cm-1": "966i 116 177 209 229 279 348 349 473 560 595 618 640 670 709 795 819 916 957 977 1011 1023 1114 1223 1239 1324 1386 1441 1506 2955 3032 3036 3098", "structure_Å": "C1 0.00 0.00 2.18; H2 -1.04 -0.07 2.53; H3 0.58 0.66 2.83; C4 0.63 -1.30 1.93; C5 0.11 -2.24 0.94; H6 -1.46 -2.58 1.57; C7 1.07 -3.33 0.81; C8 2.20 -2.99 1.72; H9 2.86 -3.74 2.16; C10 1.87 -1.77 2.38; H11 2.50 -1.26 3.11; Al(s) -0.11 0.43 0.19; Zr(s) 0.45 -2.26 -1.42; Al(s) -1.93 -1.88 0.10; Al(s) 3.12 -2.65 -0.17; Al(s) 0.90 -5.01 -0.20"}}, "run_times": ["a search for a fragment's poses with the learned potential PET-MAD (95 atoms): 544 s on 16 vCPUs (AMD EPYC).", "a search for a step's saddles with the learned potential PET-MAD (95 atoms): 629 s on 16 vCPUs (AMD EPYC).", "rev-vdW-DF2 search for a saddle and its ends in our DFT code, with the learned potential PET-MAD choosing the steps (95 atoms): 301 s on 16 vCPUs (AMD EPYC).", "rev-vdW-DF2 relaxation of a slab in our DFT code (84 atoms): 34 s on 16 vCPUs (Intel Xeon).", "rev-vdW-DF2 single point on a slab in our DFT code, with a search for lower electronic states, 3 runs (84 to 95 atoms): 63 to 478 s each on 16 vCPUs (AMD EPYC, Intel Xeon).", "r²SCAN+rVV10 single point on a slab in our DFT code, with a search for lower electronic states, 2 runs (84 to 95 atoms): 99 to 111 s each on 16 vCPUs (AMD EPYC).", "optB88-vdW single point on a slab in our DFT code, with a search for lower electronic states, 2 runs (84 to 95 atoms): 56 to 61 s each on 16 vCPUs (AMD EPYC, Intel Xeon).", "RPBE single point on a slab in our DFT code, with a search for lower electronic states, 2 runs (84 to 95 atoms): 31 s each on 16 vCPUs (AMD EPYC).", "searches for saddles and their ends with a learned potential, and not DFT (95 atoms): 25 s on one shared H100.", "rev-vdW-DF2 force constants of an adsorbate by finite differences in our DFT code, 2 runs (95 atoms): 780 to 1,529 s each on 16 vCPUs (Intel Xeon)."]}